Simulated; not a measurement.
{"formula": "CdPtUO6", "space_group": "P-31c", "property": "electric field gradients and quadrupole couplings", "method": {"name": "r²SCAN", "program": "dft", "known_error": "In our tests on 74 crystals, 83 quadrupole couplings of various elements lay typically 10% from the measured ones, and within 25% four times in five, though small ones can be far off."}, "notes": ["The gradients are for atoms at rest. Vzz is the tensor's principal value of largest size. A coupling is the size of eQVzz/h, for the isotope's tabulated quadrupole moment Q (Stone, IAEA, INDC(NDS)-0833, 2021). The gradients are calculated with harder PAW data than usual, which can change the gradients at elements other than U by about a tenth.", "Spin–orbit coupling is left out, which can move the gradients at and beside Pt and U. In our tests it moved some heavy elements' by next to nothing, and Bi's in Bi₂Se₃ by over half.", "The remaining notes are on the crystal's structure and ground state.", "Where empty 5f levels set the gap, that in r²SCAN can be far narrower than a hybrid functional's, and we haven't tested it against measurement.", "With spin–orbit coupling a gap in r²SCAN is usually too narrow, so it needn't be nearer the real one than the gap without."], "values": {"sites": {"Cd": {"Vzz_1e21_V_per_m2": -1.76, "asymmetry": 0.0}, "Pt": {"Vzz_1e21_V_per_m2": null}, "U": {"Vzz_1e21_V_per_m2": 31.5, "asymmetry": 0.0, "Vzz_axis": "along c"}, "O": {"Vzz_1e21_V_per_m2": 11.2, "asymmetry": 0.5, "isotope": "17O", "quadrupole_coupling_size_MHz": 6.91, "highest_NQR_line_MHz": 1.98}}}, "structure": {"cell": {"a": 5.326, "c": 9.82}, "sites": [["Cd", "2b", 0, 0, 0], ["Pt", "2c", "1/3", "2/3", 0.25], ["U", "2d", "2/3", "1/3", 0.25], ["O", "12i", 0.0107, 0.3561, 0.1368]], "relaxed_in": "r²SCAN", "starting_structure": "a calculated one from the Alexandria database"}, "ground_state": {"method": "r²SCAN", "program": "dft", "energy_above_hull_meV_per_atom": 52, "magnetic_order": "none"}, "notes_on_the_results": {"notes": ["In 10²¹ V/m², Vzz comes out as −5.85 (asymmetry 0.00) at Pt. That isn't given as a value, since it's what is left of large parts that cancel, on which our codes have disagreed."]}, "run_times": {"this_property": ["r²SCAN single point with electric field gradients (18 atoms, 196 k-points, 800 eV cutoff): 1.8 min on 4 vCPUs (Intel Xeon)."]}}